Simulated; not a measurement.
{"formula": "Cs4Fe3F10", "space_group": "Cmce", "property": "a calculation that gave no result", "of": {"calculation": "magnetocrystalline anisotropy", "settings": {"functional": "r2SCAN", "self-consistent": false}}, "method": {"name": "magnetocrystalline anisotropy, for the crystal as relaxed in r²SCAN+U (U = 2.5 eV on Fe)", "program": "dft"}, "notes": ["The remaining notes are on the crystal's structure and ground state.", "In our tests on five chlorides and bromides, the gap in r²SCAN with a U was up to 1.5 eV too narrow. We have tested no fluoride, whose gap may be several eV too narrow.", "r²SCAN+U can choose the wrong magnetic order, or give one to a crystal that really has none."], "structure": {"cell": {"a": 6.27, "b": 14.471, "c": 14.219}, "sites": [["Cs", "8f", 0, 0.0385, 0.3613], ["Cs", "8f", 0, 0.2446, 0.1053], ["Fe", "4a", 0, 0, 0], ["Fe", "8f", 0, 0.1252, 0.8468], ["F", "8e", 0.25, 0.3787, 0.25], ["F", "8f", 0, 0.019, 0.1486], ["F", "8f", 0, 0.2423, 0.366], ["F", "16g", 0.2167, 0.101, 0.9657]], "relaxed_in": "r²SCAN+U (U = 2.5 eV on Fe)", "starting_structure": "a measured one from the Crystallography Open Database"}, "ground_state": {"method": "r²SCAN+U", "program": "dft", "energy_above_hull_meV_per_atom": 8, "magnetic_order": "antiferromagnetic"}, "notes_on_the_results": {"notes": ["The anisotropy is not settled, since the spins' response to spin–orbit coupling comes out unstable. An unstable response may be the method's fault, or the calculated collinear order may be no minimum."]}, "run_times": {"this_calculation": ["r²SCAN single point with force-theorem magnetic anisotropy, stopped by an error, 3 runs (34 atoms, 24 k-points, spin-polarised): 2.1 to 4.8 min each on 16 vCPUs (AMD EPYC), summing to 9.4 min."]}}